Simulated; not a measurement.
{"formula": "Ge3As2Se6", "space_group": "R-3m", "property": "Seebeck coefficient against doping and temperature", "of": {"carriers": "electrons"}, "method": {"name": "Boltzmann equation at a constant relaxation time, on r²SCAN's bands with spin–orbit coupling and without rVV10", "program": "The DFT code and BoltzTraP2 26.3.1", "known_error": "In our tests on 18 doped crystals with gaps under 1 eV in r²SCAN, it missed 76 measured coefficients by 24 μV/K in the median, and nine in ten by under 100. Our checks add no k-points between the lines that a note describes, so a value can occasionally be off by several times what they show, above all where many bands cross near an edge, as in a supercell."}, "notes": ["Each mass is that of one parabolic band with as many electrons and the same conductivity or Seebeck coefficient. Those are of the electrons alone, and count the undoped crystal's own among them.", "The values without an axis are for grains of all orientations side by side.", "While one sign of carrier conducts, the coefficient depends on how the relaxation time changes with energy, and not on its length. The second set of values has scattering in proportion to the density of states, which in doped crystals missed measurements by more, nearly always falling short, and sometimes had the wrong sign.", "Doping only moves the Fermi level in the static crystal's bands, which is crude at 10²¹ per cm³. Phonon drag and polarons are left out, and whether the crystal can be so doped or so heated isn't calculated."], "caution": "Some of these results are doubtful; see the notes after them.", "structure": {"cell": {"a": 3.868, "c": 57.085}, "sites": [["Ge", "3a", 0, 0, 0], ["Ge", "6c", 0, 0, 0.2751], ["As", "6c", 0, 0, 0.4504], ["Se", "6c", 0, 0, 0.0863], ["Se", "6c", 0, 0, 0.1919], ["Se", "6c", 0, 0, 0.3621]], "relaxed_in": "r²SCAN+rVV10", "starting_structure": "a calculated one from the Alexandria database"}, "values": {"net_doping_per_cm3": [1e+18, 1e+19, 1e+20, 1e+21], "seebeck_coefficient_microvolt_per_K": {"300 K": [-509, -314, -120, -56], "600 K": [-43, -291, -180, -98], "900 K": [15, -58, -218, -129]}, "seebeck_coefficient_with_scattering_by_density_of_states_microvolt_per_K": {"300 K": [-473, -284, -120, 5], "600 K": [24, -255, -170, 5], "900 K": [9, -48, -174, -20]}, "seebeck_coefficient_by_axis_microvolt_per_K": {"a": {"300 K": [-509, -314, -120, -49], "600 K": [-64, -295, -178, -88], "900 K": [-15, -84, -214, -118]}, "c": {"300 K": [-508, -312, -118, -99], "600 K": [232, -215, -226, -164], "900 K": [238, 158, -273, -198]}}, "conductivity_over_relaxation_time_1e18_per_ohm_m_s": {"300 K": [0.094, 0.92, 7.7, 46], "600 K": [0.46, 0.82, 6.3, 46], "900 K": [2.2, 2.3, 5.9, 45]}, "conductivity_over_relaxation_time_by_axis_1e18_per_ohm_m_s": {"a": {"300 K": [0.14, 1.3, 11, 61], "600 K": [0.64, 1.2, 9.1, 60], "900 K": [2.9, 3.0, 8.3, 58]}, "c": {"300 K": [0.012, 0.12, 0.97, 17], "600 K": [0.097, 0.12, 0.89, 18], "900 K": [0.81, 0.73, 1.3, 19]}}, "undoped_seebeck_coefficient_microvolt_per_K": {"300 K": -17, "600 K": 19, "900 K": 24}, "undoped_seebeck_coefficient_with_scattering_by_density_of_states_microvolt_per_K": {"300 K": 140, "600 K": 79, "900 K": 15}, "undoped_seebeck_coefficient_by_axis_microvolt_per_K": {"a": {"300 K": -15, "600 K": -4, "900 K": -7}, "c": {"300 K": -66, "600 K": 298, "900 K": 246}}, "undoped_conductivity_over_relaxation_time_1e18_per_ohm_m_s": {"300 K": 0.0072, "600 K": 0.45, "900 K": 2.2}, "undoped_conductivity_over_relaxation_time_by_axis_1e18_per_ohm_m_s": {"a": {"300 K": 0.01, "600 K": 0.63, "900 K": 2.9}, "c": {"300 K": 0.00083, "600 K": 0.1, "900 K": 0.82}}, "undoped_carriers_of_each_sign_per_cm3": {"300 K": 3.8e+16, "600 K": 3.1e+18, "900 K": 1.8e+19}, "fermi_level_above_the_conduction_band_bottom_eV": {"300 K": [-0.1, -0.04, 0.04, 0.31], "600 K": [-0.18, -0.12, 0.01, 0.28], "900 K": [-0.18, -0.16, -0.04, 0.25]}, "conductivity_mass_in_electron_masses": {"300 K": [0.3, 0.31, 0.36, 0.61], "600 K": [0.4, 0.41, 0.44, 0.61], "900 K": [0.48, 0.48, 0.5, 0.62]}, "seebeck_mass_in_electron_masses": {"300 K": [1.1, 1.1, 0.97, 1.9], "600 K": [0.93, 0.93, 0.87, 1.8], "900 K": [0.99, 0.99, 1.0, 1.7]}, "highest_power_factor_over_relaxation_time_1e10_W_per_m_K2_s": {"300 K": 14, "600 K": 45, "900 K": 75}, "doping_at_that_power_factor_per_cm3": {"300 K": 1e+21, "600 K": 1e+21, "900 K": 1e+21}, "seebeck_coefficient_at_that_power_factor_microvolt_per_K": {"300 K": -56, "600 K": -98, "900 K": -129}, "with_a_coefficient_of_at_least_100_microvolt_per_K": {"highest_power_factor_over_relaxation_time_1e10_W_per_m_K2_s": {"300 K": 13, "600 K": 21}, "doping_at_that_power_factor_per_cm3": {"300 K": 5e+19, "600 K": 1e+20}, "seebeck_coefficient_at_that_power_factor_microvolt_per_K": {"300 K": -184, "600 K": -177}}, "gap_of_these_bands_eV": 0.36}, "ground_state": {"method": "r²SCAN+rVV10", "program": "dft", "energy_above_hull_meV_per_atom": 112, "magnetic_order": "none"}, "notes_on_the_results": {"notes": ["The undoped crystal's own electrons and holes change the coefficient by 10 μV/K or more up to 10¹⁹ per cm³ at 600 K and up to 10²⁰ at 900 K, and the second set's often at heavier doping and lower temperature too. Those values, of which some even have their sign reversed, hang on the gap, and on giving electrons and holes the same relaxation time. r²SCAN usually makes a gap too narrow. HSE06 gives these bands a gap of 0.54 eV.", "The bands have a gap of 0.36 eV, against a gap of 0.39 eV without spin–orbit coupling.", "The sums count the calculated bands' states within 1.2 eV of the band edges, with BoltzTraP2's limit on the Fermi function's argument (fd._FD_XMAX) set to 60. For the second set, our script finds the mean squared velocity at each energy in bins of 0.005 meV, on up to eight randomly shifted k-meshes.", "BoltzTraP2 interpolated the bands from 2,695 k-points that symmetry leaves distinct, and misses further points near the edges by about 1 meV. The crystal's lattice planes lie up to 19.0 Å apart, so each k-point near a band edge was put on a line of 16 across the zone, at right angles to those planes. As a check, the sums were repeated with lines of half as many, and with a Fourier series that is smoother from one line to the next, each time with other random shifts. That changes the given tables of Seebeck coefficients and conductivities by 2% or less, with a coefficient's size taken as at least 86 μV/K and at most 500.", "The undoped values hang on the gap, and the coefficient above all on the assumption that electrons and holes have the same relaxation time. At 300 K the two sets disagree even in its sign, so the bands alone don't settle it. At 300 K they hold only for a perfect crystal, since a real one's defects can outnumber so few carriers.", "The highest power factor is sought among the dopings of 10¹⁷ to 10²¹ per cm³ that give the coefficient the carriers' own sign, and leave the Fermi level within 0.5 eV of the gap. At 300, 600 and 900 K it is still rising at one of those limits. At 300 and 600 K its coefficient is under 100 μV/K in size, so the carriers' own conduction of heat would leave a poor thermoelectric.", "The remaining notes are on the crystal's structure and ground state.", "In r²SCAN+rVV10, a gap as narrow as this crystal's is often half the real one, or less."]}, "run_times": {"this_property": ["r²SCAN single point, 2 runs (11 atoms): 5 s (49 k-points) and 13 s (196 k-points) on 4 vCPUs (AMD EPYC).", "r²SCAN single point with band energies, 3 runs (11 atoms, 121 k-points): from 9 s (bands at 42 k-points) to 19 s (bands at 65 k-points) on 4 vCPUs (AMD EPYC), summing to 38 s.", "r²SCAN single point with band energies (11 atoms, 121 k-points, bands at 69 k-points): 5 s on 16 vCPUs (AMD EPYC).", "r²SCAN+SOC single point with band energies, 2 runs (11 atoms, 100 k-points): 53 s (bands at 24 k-points) and 2.0 min (bands at 112 k-points) on 4 vCPUs (Intel Xeon 6975P-C).", "r²SCAN+SOC single point with band energies (11 atoms, 100 k-points, bands at 205 k-points): 4 s on one H100 GPU.", "r²SCAN+SOC single point with band energies, 11 runs (11 atoms, 100 k-points): from 57 s (bands at 149 k-points) to 3.4 min (bands at 224 k-points) on 16 vCPUs (Intel Xeon), summing to 24 min.", "BoltzTraP2, band interpolation and Boltzmann transport, 3 runs (11 atoms, 11 bands): from 43 s (1,359 irreducible k-points) to 1.9 min (2,695 irreducible k-points) on 4 vCPUs (AMD EPYC), summing to 4.2 min.", "Together these used 6.9 vCPU-hours and 4 s of an H100."]}}